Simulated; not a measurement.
{"material": "amorphous Nb₂O₅ on Ga₂AsP", "family": "amorphous insulators on silicon, germanium and other cubic channels", "design": {"channel": "Ga2AsP", "host": "Nb", "guest": null, "share": 0.5, "nitrogen": 0}, "what": "one periodic stack of amorphous Nb₂O₅ and Ga₂AsP(001), with two interfaces", "formula": "Ga48Nb34As20O97P20", "method": "A stack is periodic, with two abrupt interfaces on Ga₂AsP(001), and has no native oxide, interlayer, hydrogen or fixed charge. Both of the channel's faces end in Ga. The insulator has just enough extra anions to take the electrons of the faces' cut bonds. The channel is an unstrained, ordered cell of eight atoms, and not a random alloy. The insulator was melted and quenched between the faces by the learned potential PET-MAD, with every mass set to 25 u, under restraints that keep the channel whole, its back bonds free of anions, the anions apart and the film unpolarised. Then r²SCAN relaxed it for up to about eight steps at one k-point, with the channel's inner planes held, and lined up the two sides by the potentials at their atoms. The insulator's edges are medians over 6 cells of the glass alone, which PET-MAD quenched and r²SCAN relaxed. They are from PBE0 with 1/ε∞ of exact exchange, in one snapshot of PET-MAD's zero-point and 300 K vibrations. The channel's edges are HSE06's at r²SCAN's lattice, with the valence edge raised as spin–orbit coupling raises r²SCAN's. The code is our DFT code, but for the channel's lattice and spin–orbit shift and the glass's ε∞, which are VASP's.", "check_against_measurements": {"summary": "This method failed its check, against internal photoemission from one group on 12 channels and photoemission from seven groups on silicon. Between channels, a change in the insulator's conduction edge over the channel's valence edge was 0.68 eV off (root mean square), where 0.5 was allowed and predicting no change gives 0.70. A change of insulator was 0.69 eV off for electrons, against 0.64, and 0.87 for holes, against 0.92. Without silica, both were about twice as far off as predicting no change. Against internal photoemission, the conduction edges of insulators other than silica lay 0.5 eV too low on silicon, on average, and 0.5 eV too high on germanium. Barriers for holes were 0.7 eV too high on average, and Al₂O₃'s and HfO₂'s on silicon 0.9 to 2.3 eV too high. Nine of the alloy channels weren't compared, SiGe among them. The channel's gap, which the barrier for electrons subtracts, is unchecked, as are the density, the permittivity and the bonds.", "properties": {}}, "caveats": ["The potential feels no long-range field, and it sets where the ions near the interface end up, and so the interface's dipole. Melting eight pairs again in r²SCAN moved their mean barriers by up to 0.7 eV, and the standard errors leave that out.", "A stack has a gap if r²SCAN gives it over 0.3 eV at its one k-point. The others are averaged in, and the mean is unsound if they are the majority.", "By our own rule, a cell is partly crystallised if its cations' strongest Bragg peak is over half a perfect crystal's. Glassy ones have 0.15 to 0.4 of it, and some lie between.", "The hybrid's gaps of these glasses can miss those of real films by about 2 eV either way. Silica's is 9.9 eV against a measured 8.9 (Afanas'ev and Stesmans, 2000)."], "this_stack": {"electron_barrier_ev": -0.032, "hole_barrier_ev": 3.486, "r2scan_gap_at_one_k_point_ev": 1.271}, "mean_of_all_stacks": {"electron_barrier_ev": 0.111, "hole_barrier_ev": 3.342, "percent_with_a_gap": 90.0}, "partly_crystallised": false, "strongest_bragg_peak_of_the_cations": 0.302, "mean_atom_of_the_channel_faces": {"bonds_to_insulator_anions": 2.062, "bonds_to_insulator_cations": 0.062, "bonds_along_the_face": 0.0, "share_with_under_four_bonds": 0.062}, "largest_force_left_ev_angstrom": 0.118, "quench_ps": 13.8, "structure_from_learned_potential": {"lattice_angstrom": [[11.115, 0.0, 0.0], [0.0, 11.115, 0.0], [0.0, 0.0, 36.968]], "sites_fractional": [["Ga", 0.9874, 0.9655, 0.3771], ["Ga", 0.2575, 0.2924, 0.3798], ["Ga", 0.996, 0.4923, 0.3731], ["Ga", 0.2014, 0.7019, 0.3781], ["Ga", 0.49, 0.9856, 0.3643], ["Ga", 0.7811, 0.2815, 0.371], ["Ga", 0.4779, 0.484, 0.3768], ["Ga", 0.7584, 0.7869, 0.3744], ["P", 0.1254, 0.3752, 0.3364], ["As", 0.3626, 0.1347, 0.3408], ["P", 0.1245, 0.8628, 0.3404], ["As", 0.3688, 0.6247, 0.3387], ["P", 0.6258, 0.3809, 0.3393], ["As", 0.8841, 0.122, 0.3396], ["P", 0.6283, 0.8774, 0.3326], ["As", 0.8627, 0.6268, 0.3397], ["Ga", 0.0066, 0.2475, 0.3006], ["Ga", 0.2429, 0.9966, 0.3023], ["Ga", 0.9994, 0.7452, 0.3018], ["Ga", 0.2459, 0.5005, 0.2999], ["Ga", 0.5048, 0.2504, 0.3021], ["Ga", 0.7521, 0.0083, 0.2993], ["Ga", 0.4996, 0.7447, 0.2997], ["Ga", 0.7429, 0.5026, 0.3007], ["P", 0.125, 0.125, 0.2631], ["As", 0.375, 0.375, 0.2631], ["P", 0.125, 0.625, 0.2631], ["As", 0.375, 0.875, 0.2631], ["P", 0.625, 0.125, 0.2631], ["As", 0.875, 0.375, 0.2631], ["P", 0.625, 0.625, 0.2631], ["As", 0.875, 0.875, 0.2631], ["Ga", 0.0044, 0.0, 0.2255], ["Ga", 0.2456, 0.25, 0.2255], ["Ga", 0.0044, 0.5, 0.2255], ["Ga", 0.2456, 0.75, 0.2255], ["Ga", 0.5044, 0.0, 0.2255], ["Ga", 0.7456, 0.25, 0.2255], ["Ga", 0.5044, 0.5, 0.2255], ["Ga", 0.7456, 0.75, 0.2255], ["P", 0.125, 0.375, 0.1879], ["As", 0.375, 0.125, 0.1879], ["P", 0.125, 0.875, 0.1879], ["As", 0.375, 0.625, 0.1879], ["P", 0.625, 0.375, 0.1879], ["As", 0.875, 0.125, 0.1879], ["P", 0.625, 0.875, 0.1879], ["As", 0.875, 0.625, 0.1879], ["Ga", 0.0044, 0.25, 0.1503], ["Ga", 0.2456, 0.0, 0.1503], ["Ga", 0.0044, 0.75, 0.1503], ["Ga", 0.2456, 0.5, 0.1503], ["Ga", 0.5044, 0.25, 0.1503], ["Ga", 0.7456, 0.0, 0.1503], ["Ga", 0.5044, 0.75, 0.1503], ["Ga", 0.7456, 0.5, 0.1503], ["P", 0.125, 0.125, 0.1128], ["As", 0.375, 0.375, 0.1128], ["P", 0.125, 0.625, 0.1128], ["As", 0.375, 0.875, 0.1128], ["P", 0.625, 0.125, 0.1128], ["As", 0.875, 0.375, 0.1128], ["P", 0.625, 0.625, 0.1128], ["As", 0.875, 0.875, 0.1128], ["Ga", 0.0019, 0.0071, 0.0731], ["Ga", 0.2529, 0.2451, 0.0752], ["Ga", 0.0027, 0.5006, 0.0772], ["Ga", 0.2476, 0.7574, 0.0729], ["Ga", 0.4997, 0.0091, 0.0735], ["Ga", 0.7468, 0.2485, 0.0733], ["Ga", 0.5023, 0.4976, 0.075], ["Ga", 0.746, 0.7499, 0.0761], ["P", 0.1328, 0.3846, 0.043], ["As", 0.3571, 0.1144, 0.0344], ["P", 0.1246, 0.8878, 0.0333], ["As", 0.3849, 0.6322, 0.036], ["P", 0.6175, 0.3707, 0.0361], ["As", 0.8786, 0.1328, 0.0326], ["P", 0.6392, 0.8869, 0.04], ["As", 0.8661, 0.6133, 0.0397], ["Ga", 0.0281, 0.2645, 0.0014], ["Ga", 0.1741, 0.0186, 0.9803], ["Ga", 0.9943, 0.7496, 0.0071], ["Ga", 0.223, 0.5303, 0.0056], ["Ga", 0.4903, 0.2411, 0.0], ["Ga", 0.7785, 0.9752, 0.9941], ["Ga", 0.5363, 0.7518, 0.0032], ["Ga", 0.7186, 0.5108, 0.9991], ["O", 0.9408, 0.4521, 0.4742], ["Nb", 0.0318, 0.3971, 0.8187], ["O", 0.6828, 0.3327, 0.5711], ["O", 0.8886, 0.2421, 0.614], ["O", 0.7142, 0.6342, 0.9078], ["O", 0.0748, 0.6747, 0.4813], ["O", 0.4631, 0.9123, 0.4064], ["Nb", 0.0608, 0.692, 0.7925], ["O", 0.0978, 0.5938, 0.3953], ["O", 0.6155, 0.3611, 0.7451], ["O", 0.2022, 0.1116, 0.6456], ["O", 0.6386, 0.1754, 0.8956], ["O", 0.915, 0.9602, 0.7193], ["O", 0.515, 0.4231, 0.8917], ["O", 0.5464, 0.9694, 0.9047], ["O", 0.1335, 0.9487, 0.702], ["O", 0.0035, 0.3941, 0.9695], ["Nb", 0.8164, 0.3372, 0.4475], ["O", 0.6564, 0.6588, 0.9797], ["Nb", 0.1009, 0.0309, 0.5429], ["O", 0.332, 0.885, 0.6507], ["Nb", 0.0272, 0.004, 0.7541], ["Nb", 0.0852, 0.145, 0.4497], ["O", 0.976, 0.5544, 0.8182], ["O", 0.4347, 0.2626, 0.8421], ["O", 0.901, 0.6255, 0.9459], ["O", 0.3058, 0.6292, 0.5112], ["Nb", 0.7705, 0.7551, 0.9419], ["O", 0.5426, 0.4567, 0.8191], ["Nb", 0.9785, 0.8677, 0.6765], ["O", 0.0469, 0.3603, 0.7703], ["O", 0.7402, 0.3979, 0.8721], ["O", 0.744, 0.4954, 0.4284], ["O", 0.522, 0.5036, 0.5474], ["Nb", 0.4633, 0.9784, 0.9488], ["Nb", 0.9643, 0.1, 0.8473], ["O", 0.9607, 0.0184, 0.6456], ["O", 0.5408, 0.1039, 0.9729], ["Nb", 0.6806, 0.6281, 0.4484], ["O", 0.6034, 0.5569, 0.4891], ["O", 0.6578, 0.7567, 0.4144], ["O", 0.3601, 0.3631, 0.7736], ["Nb", 0.6052, 0.2945, 0.8644], ["O", 0.05, 0.9503, 0.8606], ["O", 0.8155, 0.6856, 0.4745], ["O", 0.4592, 0.1668, 0.7698], ["Nb", 0.7949, 0.4862, 0.9123], ["O", 0.9353, 0.2144, 0.4568], ["O", 0.0992, 0.635, 0.9852], ["Nb", 0.2655, 0.0142, 0.6801], ["O", 0.511, 0.5904, 0.4155], ["O", 0.9566, 0.4571, 0.9019], ["O", 0.0444, 0.2669, 0.6694], ["O", 0.2287, 0.325, 0.7186], ["Nb", 0.2967, 0.2133, 0.7571], ["O", 0.8518, 0.7597, 0.6782], ["Nb", 0.2242, 0.8337, 0.6115], ["O", 0.2124, 0.9618, 0.5824], ["O", 0.8215, 0.4924, 0.6195], ["Nb", 0.2397, 0.6889, 0.8742], ["O", 0.1385, 0.1741, 0.98], ["Nb", 0.737, 0.3725, 0.7099], ["O", 0.7922, 0.0751, 0.9506], ["Nb", 0.3696, 0.4257, 0.9268], ["O", 0.2351, 0.1696, 0.8036], ["O", 0.3741, 0.5893, 0.9019], ["O", 0.9148, 0.6761, 0.7576], ["Nb", 0.928, 0.6324, 0.7107], ["O", 0.026, 0.6181, 0.5441], ["O", 0.1259, 0.7306, 0.8389], ["Nb", 0.4854, 0.5713, 0.8552], ["O", 0.1016, 0.1582, 0.8758], ["O", 0.8656, 0.8822, 0.3949], ["O", 0.7142, 0.3387, 0.4893], ["O", 0.0861, 0.8634, 0.7736], ["Nb", 0.7176, 0.0138, 0.9113], ["O", 0.7781, 0.5311, 0.7048], ["Nb", 0.162, 0.706, 0.5268], ["O", 0.6472, 0.2432, 0.8173], ["O", 0.0878, 0.1564, 0.5809], ["O", 0.9045, 0.3714, 0.3955], ["O", 0.9362, 0.2706, 0.8358], ["O", 0.451, 0.3551, 0.9644], ["O", 0.1778, 0.3758, 0.8407], ["O", 0.6831, 0.322, 0.6637], ["O", 0.1139, 0.147, 0.7417], ["Nb", 0.4532, 0.7549, 0.425], ["O", 0.4387, 0.8314, 0.971], ["Nb", 0.1656, 0.9903, 0.8958], ["O", 0.1338, 0.6044, 0.9034], ["O", 0.825, 0.0662, 0.8708], ["Nb", 0.6714, 0.4379, 0.5305], ["O", 0.1425, 0.1091, 0.4968], ["O", 0.3411, 0.6333, 0.8353], ["O", 0.7991, 0.5355, 0.5339], ["Nb", 0.0498, 0.5264, 0.9433], ["O", 0.2325, 0.4786, 0.9565], ["O", 0.8779, 0.8354, 0.9798], ["O", 0.2919, 0.7384, 0.4193], ["O", 0.9505, 0.059, 0.7967], ["O", 0.3845, 0.3713, 0.3961], ["Nb", 0.7624, 0.3511, 0.6172], ["Nb", 0.4736, 0.6462, 0.5203], ["O", 0.2354, 0.7103, 0.5784], ["O", 0.294, 0.3114, 0.9009], ["Nb", 0.064, 0.3294, 0.7175], ["Nb", 0.2749, 0.2214, 0.8531], ["O", 0.1582, 0.8691, 0.5221], ["O", 0.1687, 0.6126, 0.7703], ["O", 0.6675, 0.8903, 0.9566], ["O", 0.0629, 0.0179, 0.4196], ["O", 0.7458, 0.4262, 0.9561], ["O", 0.0212, 0.489, 0.7048], ["O", 0.0597, 0.7335, 0.6991], ["O", 0.9529, 0.9925, 0.5412], ["O", 0.5003, 0.7489, 0.4726], ["O", 0.1811, 0.2413, 0.4219], ["O", 0.3029, 0.0249, 0.9444], ["Nb", 0.9382, 0.5933, 0.4987], ["Nb", 0.0316, 0.1578, 0.6295], ["O", 0.8713, 0.2913, 0.7218], ["O", 0.2621, 0.8431, 0.892], ["O", 0.8023, 0.8596, 0.9033], ["O", 0.3441, 0.1027, 0.7145], ["O", 0.3077, 0.0733, 0.8733], ["O", 0.5031, 0.7615, 0.5493], ["O", 0.58, 0.6914, 0.8526], ["Nb", 0.5232, 0.3174, 0.7866], ["O", 0.0763, 0.8204, 0.633], ["O", 0.0854, 0.9656, 0.9384], ["O", 0.7227, 0.2452, 0.4174]]}, "structure_after_r2scan": {"lattice_angstrom": [[11.115, 0.0, 0.0], [0.0, 11.115, 0.0], [0.0, 0.0, 36.968]], "sites_fractional": [["Ga", 0.987, 0.9644, 0.3776], ["Ga", 0.2627, 0.2902, 0.3799], ["Ga", 0.9997, 0.4942, 0.3728], ["Ga", 0.2026, 0.7027, 0.3789], ["Ga", 0.4914, 0.9867, 0.365], ["Ga", 0.7813, 0.2815, 0.3704], ["Ga", 0.4798, 0.4832, 0.3772], ["Ga", 0.7595, 0.788, 0.3737], ["P", 0.1278, 0.3746, 0.337], ["As", 0.3636, 0.134, 0.3408], ["P", 0.1252, 0.863, 0.3408], ["As", 0.3703, 0.6254, 0.3394], ["P", 0.6266, 0.3818, 0.3395], ["As", 0.8858, 0.122, 0.3401], ["P", 0.6287, 0.8794, 0.3325], ["As", 0.8636, 0.6269, 0.3401], ["Ga", 0.0078, 0.2483, 0.3006], ["Ga", 0.2426, 0.9963, 0.3021], ["Ga", 0.0004, 0.7455, 0.3017], ["Ga", 0.2461, 0.5013, 0.3001], ["Ga", 0.5056, 0.2502, 0.3019], ["Ga", 0.7529, 0.0095, 0.2992], ["Ga", 0.5002, 0.7454, 0.2998], ["Ga", 0.7439, 0.5033, 0.3005], ["P", 0.125, 0.125, 0.2631], ["As", 0.375, 0.375, 0.2631], ["P", 0.125, 0.625, 0.2631], ["As", 0.375, 0.875, 0.2631], ["P", 0.625, 0.125, 0.2631], ["As", 0.875, 0.375, 0.2631], ["P", 0.625, 0.625, 0.2631], ["As", 0.875, 0.875, 0.2631], ["Ga", 0.0044, 0.0, 0.2255], ["Ga", 0.2456, 0.25, 0.2255], ["Ga", 0.0044, 0.5, 0.2255], ["Ga", 0.2456, 0.75, 0.2255], ["Ga", 0.5044, 0.0, 0.2255], ["Ga", 0.7456, 0.25, 0.2255], ["Ga", 0.5044, 0.5, 0.2255], ["Ga", 0.7456, 0.75, 0.2255], ["P", 0.125, 0.375, 0.1879], ["As", 0.375, 0.125, 0.1879], ["P", 0.125, 0.875, 0.1879], ["As", 0.375, 0.625, 0.1879], ["P", 0.625, 0.375, 0.1879], ["As", 0.875, 0.125, 0.1879], ["P", 0.625, 0.875, 0.1879], ["As", 0.875, 0.625, 0.1879], ["Ga", 0.0044, 0.25, 0.1503], ["Ga", 0.2456, 0.0, 0.1503], ["Ga", 0.0044, 0.75, 0.1503], ["Ga", 0.2456, 0.5, 0.1503], ["Ga", 0.5044, 0.25, 0.1503], ["Ga", 0.7456, 0.0, 0.1503], ["Ga", 0.5044, 0.75, 0.1503], ["Ga", 0.7456, 0.5, 0.1503], ["P", 0.125, 0.125, 0.1128], ["As", 0.375, 0.375, 0.1128], ["P", 0.125, 0.625, 0.1128], ["As", 0.375, 0.875, 0.1128], ["P", 0.625, 0.125, 0.1128], ["As", 0.875, 0.375, 0.1128], ["P", 0.625, 0.625, 0.1128], ["As", 0.875, 0.875, 0.1128], ["Ga", 0.0029, 0.0047, 0.0735], ["Ga", 0.253, 0.2435, 0.0757], ["Ga", 0.0034, 0.4995, 0.0772], ["Ga", 0.2474, 0.7539, 0.0735], ["Ga", 0.5001, 0.0074, 0.0737], ["Ga", 0.7465, 0.2469, 0.0736], ["Ga", 0.5033, 0.4956, 0.075], ["Ga", 0.7464, 0.748, 0.0763], ["P", 0.1323, 0.3802, 0.0433], ["As", 0.3542, 0.1098, 0.0345], ["P", 0.1233, 0.8806, 0.0341], ["As", 0.3814, 0.6258, 0.0361], ["P", 0.6151, 0.3652, 0.0358], ["As", 0.8769, 0.1279, 0.0331], ["P", 0.6374, 0.8833, 0.0401], ["As", 0.8636, 0.6086, 0.0396], ["Ga", 0.0282, 0.2556, 0.0031], ["Ga", 0.1775, 0.0118, 0.9831], ["Ga", 0.992, 0.7434, 0.0072], ["Ga", 0.2203, 0.5234, 0.005], ["Ga", 0.4882, 0.2338, 0.9995], ["Ga", 0.7763, 0.9691, 0.9949], ["Ga", 0.5324, 0.7462, 0.0048], ["Ga", 0.7172, 0.5055, 0.9993], ["O", 0.9483, 0.4628, 0.4723], ["Nb", 0.0324, 0.3638, 0.8128], ["O", 0.7052, 0.3268, 0.5697], ["O", 0.8735, 0.1509, 0.6112], ["O", 0.7106, 0.6282, 0.9081], ["O", 0.0773, 0.6908, 0.4794], ["O", 0.4604, 0.9117, 0.4066], ["Nb", 0.0341, 0.6359, 0.7952], ["O", 0.0989, 0.5949, 0.3964], ["O", 0.6008, 0.297, 0.7411], ["O", 0.1999, 0.0713, 0.6497], ["O", 0.6328, 0.1636, 0.896], ["O", 0.9033, 0.9045, 0.7196], ["O", 0.4974, 0.4001, 0.8878], ["O", 0.543, 0.9558, 0.9044], ["O", 0.124, 0.8913, 0.7021], ["O", 0.9961, 0.3855, 0.9718], ["Nb", 0.8234, 0.3384, 0.4453], ["O", 0.6524, 0.654, 0.9805], ["Nb", 0.1003, 0.0204, 0.5408], ["O", 0.3152, 0.8451, 0.6491], ["Nb", 0.0158, 0.9457, 0.7545], ["Nb", 0.0906, 0.1436, 0.4497], ["O", 0.9459, 0.5072, 0.8209], ["O", 0.4242, 0.2334, 0.8414], ["O", 0.8933, 0.6163, 0.9483], ["O", 0.313, 0.6194, 0.5084], ["Nb", 0.765, 0.7461, 0.9433], ["O", 0.519, 0.4231, 0.8134], ["Nb", 0.9695, 0.8103, 0.677], ["O", 0.036, 0.308, 0.765], ["O", 0.7265, 0.3847, 0.8713], ["O", 0.7475, 0.4988, 0.4283], ["O", 0.5359, 0.5008, 0.5479], ["Nb", 0.4609, 0.9667, 0.9487], ["Nb", 0.9601, 0.0654, 0.8462], ["O", 0.965, 0.9524, 0.6456], ["O", 0.5352, 0.0942, 0.9724], ["Nb", 0.6818, 0.6316, 0.4475], ["O", 0.6147, 0.5565, 0.4898], ["O", 0.6564, 0.7585, 0.4135], ["O", 0.3453, 0.3154, 0.7689], ["Nb", 0.5982, 0.2752, 0.8628], ["O", 0.04, 0.9224, 0.8639], ["O", 0.8165, 0.691, 0.4739], ["O", 0.4434, 0.1195, 0.7744], ["Nb", 0.7828, 0.4762, 0.9112], ["O", 0.9438, 0.2203, 0.4575], ["O", 0.0966, 0.6274, 0.9852], ["Nb", 0.2569, 0.9652, 0.6825], ["O", 0.5137, 0.5888, 0.4162], ["O", 0.944, 0.444, 0.904], ["O", 0.0239, 0.2054, 0.6655], ["O", 0.2116, 0.2603, 0.7152], ["Nb", 0.2825, 0.1606, 0.7576], ["O", 0.8404, 0.7019, 0.6783], ["Nb", 0.1999, 0.7954, 0.6124], ["O", 0.1381, 0.9311, 0.5916], ["O", 0.8685, 0.4043, 0.6272], ["Nb", 0.2246, 0.6668, 0.873], ["O", 0.1349, 0.1655, 0.9798], ["Nb", 0.7234, 0.3129, 0.7063], ["O", 0.7905, 0.0647, 0.9507], ["Nb", 0.3563, 0.4066, 0.9256], ["O", 0.2211, 0.1342, 0.8052], ["O", 0.3578, 0.5649, 0.8977], ["O", 0.8966, 0.6147, 0.7572], ["Nb", 0.9121, 0.5762, 0.71], ["O", 0.0394, 0.6186, 0.5414], ["O", 0.0969, 0.6937, 0.8394], ["Nb", 0.4649, 0.5388, 0.8499], ["O", 0.0945, 0.1311, 0.8764], ["O", 0.8673, 0.8789, 0.3959], ["O", 0.7279, 0.3428, 0.4892], ["O", 0.0691, 0.8011, 0.7728], ["Nb", 0.7134, 0.0019, 0.9121], ["O", 0.7629, 0.472, 0.7045], ["Nb", 0.1734, 0.7037, 0.5223], ["O", 0.6376, 0.2161, 0.8164], ["O", 0.0897, 0.1426, 0.5798], ["O", 0.9063, 0.3722, 0.3955], ["O", 0.9447, 0.2359, 0.8314], ["O", 0.4458, 0.3443, 0.9626], ["O", 0.1722, 0.3472, 0.8387], ["O", 0.6781, 0.2671, 0.6588], ["O", 0.1111, 0.0822, 0.7433], ["Nb", 0.4541, 0.7538, 0.4248], ["O", 0.4339, 0.8232, 0.9723], ["Nb", 0.1586, 0.9715, 0.8988], ["O", 0.1244, 0.5831, 0.9037], ["O", 0.8192, 0.0521, 0.87], ["Nb", 0.6858, 0.4374, 0.5305], ["O", 0.1485, 0.1049, 0.4968], ["O", 0.3269, 0.6239, 0.8328], ["O", 0.8116, 0.5394, 0.5339], ["Nb", 0.0381, 0.5157, 0.9449], ["O", 0.2262, 0.4642, 0.9565], ["O", 0.8724, 0.8284, 0.9805], ["O", 0.2928, 0.7356, 0.4208], ["O", 0.9431, 0.0071, 0.797], ["O", 0.3873, 0.371, 0.3972], ["Nb", 0.7769, 0.2871, 0.6154], ["Nb", 0.4812, 0.6388, 0.5193], ["O", 0.2409, 0.6968, 0.5755], ["O", 0.2823, 0.2867, 0.9011], ["Nb", 0.0482, 0.2775, 0.7131], ["Nb", 0.2662, 0.1933, 0.8541], ["O", 0.1836, 0.8699, 0.5246], ["O", 0.1375, 0.529, 0.7809], ["O", 0.6612, 0.8841, 0.9568], ["O", 0.0633, 0.0169, 0.4202], ["O", 0.7344, 0.4207, 0.9554], ["O", 0.0126, 0.4366, 0.7009], ["O", 0.0455, 0.6792, 0.7034], ["O", 0.9536, 0.9838, 0.5341], ["O", 0.5073, 0.7449, 0.4723], ["O", 0.1869, 0.2395, 0.4225], ["O", 0.2981, 0.01, 0.9446], ["Nb", 0.9415, 0.6009, 0.4969], ["Nb", 0.033, 0.0954, 0.6264], ["O", 0.8592, 0.2346, 0.719], ["O", 0.2455, 0.8184, 0.8921], ["O", 0.798, 0.8502, 0.9042], ["O", 0.3408, 0.0417, 0.7186], ["O", 0.3026, 0.0475, 0.8752], ["O", 0.5062, 0.7548, 0.5484], ["O", 0.5749, 0.6446, 0.8502], ["Nb", 0.5085, 0.2742, 0.7846], ["O", 0.0672, 0.74, 0.6366], ["O", 0.0829, 0.951, 0.9419], ["O", 0.7257, 0.2444, 0.4177]]}, "definitions": "The barrier for holes is the channel's valence edge less the insulator's, and that for electrons is the insulator's conduction edge less the channel's. By our own rule, the glass's valence edge passes over one filled level for every 20 anions, which in oxides usually puts it 0.2 to 0.7 eV under the highest, and with nitrogen can put it further. Its conduction edge passes over up to as many empty levels that are spread over fewer than ten atoms.", "run_times": ["r²SCAN and HSE06 on the channel's crystal in our DFT code (8 atoms): 49 s on 16 vCPUs (AMD EPYC).", "melt, quench and vibrations of the glass with PET-MAD, 6 runs (98 atoms): 1,696 to 1,790 s each on 4 vCPUs (Intel Xeon).", "r²SCAN relaxation of the glass in our DFT code, 6 runs (98 atoms): 217 to 749 s each on 16 vCPUs (AMD EPYC, Intel Xeon).", "levels of the glass in our DFT code, once with HSE06 and twice with dielectric-dependent PBE0, 6 runs (98 atoms): 242 to 459 s each on 16 vCPUs (AMD EPYC).", "melt and quench of the insulator on the channel with PET-MAD, 10 runs (219 atoms): 1,063 to 2,668 s each on 16 vCPUs (AMD EPYC).", "r²SCAN relaxation of the stack in our DFT code, 10 runs (219 atoms): 267 to 671 s each on 16 vCPUs (AMD EPYC, Intel Xeon)."]}